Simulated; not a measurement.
{"molecule": "BMe2(NMe2)", "what": "The cross section and rate for the ionisation of (dimethylamino)dimethylborane by electrons, with its polarisability, in the gas", "formula": "C4H12BN", "ligands": {"Me": "methyl", "NMe2": "dimethylamido"}, "about": "Each species is calculated as one molecule in vacuum, in its lowest form found. Molecules are chosen to fill series, and some have never been made.", "series": ["The ions of MMe2(NMe2), in the gas", "The ions of B(NMe2)X2, in the gas", "The ions of BMe2X, in the gas", "The ions of BMeₙ(NMe2), in the gas", "The ions of BMe₃₋ₙ(NMe2)ₙ, in the gas"], "method": {"structure": "The lowest form found of the neutral, a singlet, from starts that the learned potential OrbMol-v2 proposed. It was relaxed in ωB97X-D3(BJ), in PySCF.", "cross_section": "The binary-encounter-Bethe (BEB) model of Kim and Rudd (Phys. Rev. A 50, 3954), a formula with no fitted constant, on the binding and kinetic energies of Hartree–Fock orbitals from PySCF 2.15.1. Those are in def2-TZVP. The level with the largest share (100%) of the orbital that ωB97X-D3(BJ)'s ion lacks is moved to ωB97M-V's vertical ionisation energy, as is any that lies above that, and the others keep Hartree–Fock's energies, which are often too deep. The rates depend strongly on those levels, so they're rougher than the peak. It's the total over all the ions that a collision gives, but leaves out excitation followed by autoionisation. Orbitals of like energies are listed together.", "on_G₀W₀'s_levels": "The same sum, on ωB97X-D3(BJ)'s orbitals in that basis, with their binding energies from PySCF's G₀W₀ (density-fitted, by analytic continuation), and with no level moved. Each estimates a band of the photoelectron spectrum, without spin–orbit coupling, though beyond about 20 eV a real band often breaks up into satellites. Levels that DFT puts deeper than 40 eV only keep DFT's energies, and are marked so. A level's make-up is Löwdin's, in the free atoms' orbitals.", "dipole_and_polarisability": "ωB97M-V without its VV10 term, in PySCF, with all electrons in x2c-TZVPPall and diffuse functions. The polarisability is the electronic part alone, from the dipole in small static fields."}, "checks_against_measurements": ["On 13 measured peak cross sections of main-group molecules (etchants, CO2 and halides of Si, Ga, Ge and Sn), BEB on Hartree–Fock's levels is off by a mean of 1.54 Å² (20.6%), and it misses the limits that were set beforehand (20% in values, 50% in their differences, and 85% of those with the right sign). Its mean signed error is -9.8%, and its largest is 3.71 Å². Its differences between related molecules are 38% off, and 10 of the 11 that are clearly not zero have the right sign. On those 13, BEB on G₀W₀'s levels is off by 22.7%, and misses the limits too. On 7 more (alcohols, oxides of nitrogen and C2H2), which are too few to judge, the two are off by 12.5% and 20.6%, or 16.1% and 19.5% with a rough value for SiMe4.", "The rates, and the cross sections away from the peak, aren't checked.", "On 240 measured photoelectron bands up to 20 eV, of 50 small closed-shell molecules with no metal (matched in order), G₀W₀ is off by a mean of 0.24 eV (1.6%) and at most 1.0 eV, which passes the limit of 3% that was set beforehand. On 58 measured first bands of closed shells, many with heavy atoms, G₀W₀ is off by a mean of 0.15 eV (1.3%) and at most 0.5 eV, which passes the limit of 3% that was set beforehand. Radicals' aren't checked.", "On 16 measured polarisabilities (of hydrides, halides, three metallocenes and OsO4), ωB97M-V is off by a mean of 0.31 Å³ (3.6%), which passes the limit of 6% that was set beforehand, as do its trends. It had no case like this one, so this counts as unchecked."], "vertical_ionisation_energy_eV": {"ωB97M-V": 8.98, "PBE0-D3(BJ)": 8.82, "r²SCAN-D4": 8.71, "B2GP-PLYP-D3(BJ)": 9.0, "CCSD(T)": 9.13}, "Hartree–Fock_orbitals_[binding_eV,kinetic_eV,electrons]": [[10.0, 39.1, 2, "moved to the ionisation energy"], [11.6, 34.2, 2], [13.1, 35.5, 2], [13.6, 29.8, 2], [14.1, 25.9, 2], [14.4, 30.2, 4], [14.7, 25.7, 4], [15.9, 27.6, 2], [16.6, 33.1, 2], [17.0, 26.1, 2], [18.4, 34.0, 2], [23.5, 39.3, 2], [24.5, 34.7, 2], [25.9, 34.4, 4], [32.8, 47.7, 2], [206.0, 296.6, 2], [305.2, 435.9, 8], [423.1, 601.8, 2]], "BEB_cross_section_Å²": {"10 eV": 0.154, "12 eV": 0.493, "15 eV": 1.54, "20 eV": 4.92, "30 eV": 10.0, "50 eV": 14.4, "70 eV": 15.3, "100 eV": 15.0, "200 eV": 11.9, "500 eV": 6.95, "1000 eV": 4.21}, "its_peak": {"eV": 75, "Å²": 15.4}, "BEB_rate_coefficient_for_Maxwellian_electrons_m³_per_s": {"kT = 2 eV": {"value": 3.1e-16, "with_the_methods'_highest_and_lowest_ionisation_energies": [2.9e-16, 3.5e-16]}, "kT = 3 eV": {"value": 2.5e-15, "with_the_methods'_highest_and_lowest_ionisation_energies": [2.4e-15, 2.7e-15]}, "kT = 5 eV": {"value": 1.8e-14, "with_the_methods'_highest_and_lowest_ionisation_energies": [1.7e-14, 1.8e-14]}, "kT = 10 eV": {"value": 9.9e-14, "with_the_methods'_highest_and_lowest_ionisation_energies": [9.8e-14, 1e-13]}}, "on_G₀W₀'s_levels": {"G₀W₀_levels_[binding_eV,kinetic_eV,electrons,make-up]": [[9.3, 39.9, 2, "61% N 2p, 21% H 1s"], [10.8, 34.8, 2, "63% C 2p"], [12.2, 36.5, 2, "49% C 2p, 20% H 1s"], [12.9, 30.4, 2, "57% C 2p, 38% H 1s"], [13.3, 26.5, 2, "58% C 2p, 40% H 1s"], [13.6, 30.9, 4, "54% C 2p, 34% H 1s"], [14.0, 24.8, 2, "58% C 2p, 34% H 1s"], [14.0, 27.6, 2, "59% C 2p, 38% H 1s"], [14.8, 28.4, 2, "58% C 2p, 25% H 1s"], [15.5, 34.3, 2, "46% C 2p, 27% N 2p"], [15.8, 26.3, 2, "50% C 2p, 24% H 1s"], [17.0, 34.1, 2, "39% C 2p, 29% N 2p"], [21.0, 40.4, 2, "30% H 1s, 27% C 2s"], [21.7, 35.5, 2, "50% C 2s, 36% H 1s"], [22.7, 33.5, 2, "47% C 2s, 31% H 1s"], [23.1, 37.1, 2, "46% C 2s, 30% H 1s"], [28.1, 48.3, 2, "44% N 2s, 22% C 2s"], [185.6, 296.1, 2, "99% B 1s", "DFT's"], [279.2, 435.5, 8, "99% C 1s", "DFT's"], [392.1, 601.3, 2, "100% N 1s", "DFT's"]], "BEB_cross_section_Å²": {"10 eV": 0.089, "12 eV": 0.493, "15 eV": 1.99, "20 eV": 5.89, "30 eV": 11.5, "50 eV": 16.1, "70 eV": 17.0, "100 eV": 16.4, "200 eV": 12.9, "500 eV": 7.51, "1000 eV": 4.54}, "its_peak": {"eV": 72, "Å²": 17.0}, "BEB_rate_coefficient_for_Maxwellian_electrons_m³_per_s": {"kT = 2 eV": 3.4e-16, "kT = 3 eV": 2.9e-15, "kT = 5 eV": 2.1e-14, "kT = 10 eV": 1.1e-13}, "agreement": "Its first level, at 9.33 eV, is 4% above ωB97M-V's vertical ionisation energy. Its peak is 10% above that on Hartree–Fock's levels, and its rate at kT = 3 eV is 16% above theirs."}, "in_ωB97M-V": {"dipole_moment_D": 1.23, "mean_polarisability_Å³": 11.3}, "atoms_in_ωB97X-D3(BJ)_Å": "B 0.000 0.000 0.000; C -0.674 -0.619 1.297; H -1.341 -1.446 0.997; H -1.337 0.137 1.754; H -0.010 -0.998 2.087; C -0.976 0.546 -1.138; H -2.035 0.419 -0.866; H -0.818 1.620 -1.338; H -0.823 0.025 -2.099; C 2.025 0.643 -1.358; N 1.396 0.080 -0.174; C 2.390 -0.380 0.781; H 1.274 0.989 -2.077; H 2.664 -0.107 -1.858; H 2.669 1.501 -1.090; H 1.915 -0.804 1.672; H 3.037 -1.154 0.332; H 3.042 0.454 1.100", "run_times": ["ωB97X-D3(BJ) relaxations of a neutral species, with its vibrations, and its single points in four functionals and with spin–orbit coupling, and its ions at that structure, its Hartree–Fock orbitals and its dipole in small fields, in PySCF (18 atoms): 419 s on 8 vCPUs (AMD EPYC).", "ωB97X-D3(BJ) single points of a neutral and its cation, with the neutral's Hartree–Fock orbitals and G0W0 levels, in PySCF (18 atoms): 64 s on 4 vCPUs (AMD EPYC)."]}